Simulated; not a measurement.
{"formula": "Ca5PoSe4", "space_group": "I4/m", "property": "orbital make-up of the electronic states", "method": {"name": "r²SCAN+rVV10, with Löwdin's projections of the states", "program": "our DFT code", "known_error": "In our tests on 61 crystals, our DFT code and VASP agreed within 0.05 eV on a centre and 1 point on a share nine times in ten, but another choice of orbitals often changes a share by 10 to 60% of itself, and typically moves a centre by 0.1 eV, or by 0.3 for an early metal's d and 0.7 for a metal's p."}, "notes": ["Our DFT code projects the states on free atoms' orbitals, made orthogonal by Löwdin's method, and our own script averages over energy, so counts and shares are approximate.", "A shell's centre is the mean energy of the middle 80% of its filled states, over all its element's atoms, and its marks are the means around their 10% and 90% points. Its count includes its share of the bonds, so a formally empty shell has one too.", "Energies are from the valence-band top, and states are counted down to −17 eV. A shell may have gaps between its marks, so its centre is a mean and needn't be a level. Weight in a distant band can pull a mark far out, and the centre too.", "The shares of the highest filled and the lowest empty state are means over any states that are degenerate with them. Those within 0.3 eV can differ, since a flatter band nearby can outweigh that state.", "The rest of the states lies in shells that aren't named, such as most elements' outer s, or in no orbital, as between the atoms. Most metals' empty p shells aren't projected on, so their neighbours' counts and shares take in part of that weight.", "The empty d shell of Ca is projected on for the shares, and not for the counts.", "The d shell of Ca is wide enough to take in part of the neighbours' states, so its weight in the filled states can be too high.", "These states are calculated without spin–orbit coupling, which would split Po 6p and Se 4p.", "The remaining notes are on the crystal's structure and ground state.", "Nearly all the compounds of Po from which the hull is built are copies of like elements' compounds, so a missing competing phase is likelier than usual.", "Without spin–orbit coupling, the gap in r²SCAN+rVV10 of a compound of Pb, Bi or Po can be far wider than the real one, as it is in PbTe and Bi₂Te₃.", "With spin–orbit coupling a gap in r²SCAN+rVV10 is usually too narrow, so it needn't be nearer the real one than the gap without."], "structure": {"cell": {"a": 9.529, "c": 6.056}, "sites": [["Ca", "2a", 0, 0, 0], ["Ca", "8h", 0.1866, 0.3935, 0], ["Po", "2b", 0, 0, 0.5], ["Se", "8h", 0.1034, 0.6986, 0]], "relaxed_in": "r²SCAN+rVV10", "starting_structure": "a guess, made by putting other elements into another crystal's structure, with its cell estimated from like compounds, by learned potentials and a fit to DFT's volumes"}, "values": {"filled_shells": {"Po 6p": {"electrons_per_atom": 5.4, "centre_eV": -1.25, "lower_mark_eV": -2.8, "upper_mark_eV": -0.5}, "Se 4p": {"electrons_per_atom": 5.4, "centre_eV": -1.8, "lower_mark_eV": -2.8, "upper_mark_eV": -0.9}}, "shares_within_0.3_eV_of_the_valence_band_top_percent": {"Se 4p": 56, "Po 6p": 37, "Ca 3d": 6, "the rest": 2}, "shares_within_0.3_eV_of_the_conduction_band_bottom_percent": {"Ca 3d": 92, "Se 4p": 1, "the rest": 7}, "shares_of_the_highest_filled_state_percent": {"Se 4p": 61, "Po 6p": 37, "Ca 3d": 1, "the rest": 2}, "shares_of_the_lowest_empty_state_percent": {"Ca 3d": 94, "the rest": 6}}, "ground_state": {"method": "r²SCAN+rVV10", "program": "our DFT code", "energy_above_hull_meV_per_atom": 36, "magnetic_order": "none"}, "run_times": {"this_property": ["Our DFT code, r²SCAN+rVV10 single point with density of states, 2 runs (10 atoms, 5×5×5 k-mesh, 11×11×11 k-mesh for the density of states): 44 to 50 s each on 16 vCPUs (Intel Xeon).", "Of these, the runs added for the analysis of the shells (methods run: r²SCAN+rVV10) used 12 vCPU-minutes.", "Of these, the runs added for the analysis of the band edges (methods run: r²SCAN+rVV10) used 13 vCPU-minutes.", "A calculation may also rest on runs that weren't added for it."]}}